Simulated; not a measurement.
{"formula": "Sr2Cu2Zn3", "space_group": "C2/m", "property": "Bader charges", "method": {"name": "r²SCAN, with Bader's analysis of the density", "program": "our DFT code", "known_error": "In our tests on over 100 crystals, our DFT code's and VASP's mean charges of an element differed by 0.01 e in the median, and by about 0.3 e at most, in perchlorates, where our DFT code's match a calculation with all the electrons."}, "notes": ["Sites are numbered by element in the order of the structure's list, and are given only where an element's atoms differ by 0.05 e or more.", "A Bader charge is not an oxidation state: in a salt it's usually smaller, and in an alloy it also counts how the atoms share the space.", "Our own script averages the atoms' charges, and gives any maximum of the density on a bond between two like atoms of a non-metal or metalloid to those atoms.", "Electrons between the atoms, as in an electride, count as an atom's unless the density has a maximum there."], "structure": {"cell": {"a": 11.123, "b": 4.098, "c": 7.48, "beta": 120.49}, "sites": [["Sr", "4i", 0.3675, 0, 0.2404], ["Cu", "4i", 0.3746, 0, 0.8031], ["Zn", "2a", 0, 0, 0], ["Zn", "4i", 0.1607, 0, 0.4261]], "relaxed_in": "r²SCAN", "starting_structure": "a calculated one from the Alexandria database"}, "values": {"mean_charges_e": {"Sr": 1.26, "Cu": -0.65, "Zn": -0.4}, "charges_of_unlike_sites_e": {"Zn1": -0.34, "Zn2": -0.43}, "mean_basin_volumes_Å3": {"Sr": 21.1, "Cu": 20.1, "Zn": 21.5}}, "ground_state": {"method": "r²SCAN", "program": "our DFT code", "energy_above_hull_meV_per_atom": 27, "magnetic_order": "none"}, "run_times": {"this_property": ["Our DFT code, r²SCAN single point with Bader charges (7 atoms, 672 k-points): 15 s on 16 vCPUs (AMD EPYC)."]}}